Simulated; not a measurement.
{"formula": "AgZn3", "space_group": "Cmcm", "property": "plasma frequency and Fermi velocity", "method": {"name": "r²SCAN", "program": "The DFT code and BoltzTraP2 26.3.1", "known_error": "In our tests on 28 metals, its plasma frequencies missed the measured ones by 13% in the median and were mostly too high, most of all in the magnets Fe and FeSn, at 1.7 and 2.6 times the measured."}, "notes": ["BoltzTraP2 interpolated the bands from 5556 irreducible k-points. The sums over the Fermi surface are at 300 K, without spin–orbit coupling. The plasma frequency is Drude's, unscreened. All electrons are taken to have one mean free path λ, which isn't calculated. Correlations that make electrons heavier are left out."], "values": {"plasma_frequency_eV": 8.5, "rms_fermi_velocity_1e5_m_per_s": 14.0, "resistivity_times_mean_free_path_1e-16_ohm_m2": 9.74, "lowest_plasma_frequency_eV": 8.25, "highest_plasma_frequency_eV": 8.72, "resistivity_times_mean_free_path_along_best_axis_1e-16_ohm_m2": 9.15, "resistivity_times_mean_free_path_along_worst_axis_1e-16_ohm_m2": 10.3}, "structure": {"cell": {"a": 5.561, "b": 9.793, "c": 4.368}, "sites": [["Ag", "4c", 0, 0.0908, 0.25], ["Zn", "4c", 0, 0.5818, 0.25], ["Zn", "8g", 0.2453, 0.3342, 0.25]], "relaxed_in": "r²SCAN", "starting_structure": "a calculated one from the Alexandria database"}, "ground_state": {"method": "r²SCAN", "program": "dft", "energy_above_hull_meV_per_atom": 10, "magnetic_order": "none"}, "notes_on_the_results": {"notes": ["The plasma frequency is 8.72 eV along c, 8.52 along a and 8.25 along b, with a root mean square of 8.50. On their own k-mesh, these sums have 0.21 states per eV and atom at the Fermi level.", "The resistivity times λ is 9.15 × 10⁻¹⁶ Ω m² along c, 9.83 along a and 10.3 along b, with a harmonic mean of 9.74."]}, "run_times": {"this_property": ["r²SCAN single point with band energies (8 atoms, 360 k-points, bands at 120 k-points): 19 s on 4 vCPUs (AMD EPYC).", "r²SCAN single point with band energies, 16 runs (8 atoms, 360 k-points): from 9 s (bands at 295 k-points) to 16 s (bands at 793 k-points) on 16 vCPUs (AMD EPYC), summing to 3.5 min.", "BoltzTraP2, band interpolation and Boltzmann transport, 4 runs (8 atoms): from 12 s (6 bands, 120 irreducible k-points) to 32 s (7 bands, 1,956 irreducible k-points) on 4 vCPUs (AMD EPYC), summing to 73 s.", "BoltzTraP2, band interpolation and Boltzmann transport (8 atoms, 7 bands, 5,556 irreducible k-points): 2.0 min on 32 vCPUs (AMD EPYC).", "Together these used 2.1 vCPU-hours."]}}